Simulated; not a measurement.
{"formula": "CaCuCrS3", "space_group": "P2_1/m", "property": "band gap and magnetic moments under pressure", "method": {"name": "r²SCAN, from cells of slightly less and more volume with the shape and atoms relaxed, at 0 K", "program": "dft", "known_error": "In our tests of r²SCAN on nine mostly stiff crystals without moments, the gap's dE/d ln V was on average 1.0 eV from the measured one and its dE/dP 7 meV per GPa, though a soft crystal's error per GPa can be many times that, and those tests say nothing of a magnet's slopes."}, "notes": ["The remaining notes are on the crystal's structure and ground state.", "r²SCAN can choose the wrong magnetic order, or give one to a crystal that really has none."], "caution": "Some of these results are doubtful; see the notes after them.", "values": {"gap_slope_with_pressure_meV_per_GPa": null, "gap_slope_with_log_volume_eV": null, "least_direct_gap_slope_with_log_volume_eV": -0.52, "log_moment_slope_with_log_volume": 0.3, "hydrostatic_bulk_modulus_GPa": 68.5}, "structure": {"cell": {"a": 7.368, "b": 3.668, "c": 8.228, "beta": 104.81}, "sites": [["Ca", "2e", 0.2023, 0.25, 0.2525], ["Cu", "2e", 0.0857, 0.25, 0.5904], ["Cr", "2e", 0.669, 0.25, 0.1559], ["S", "2e", 0.1151, 0.25, 0.8716], ["S", "2e", 0.554, 0.25, 0.8546], ["S", "2e", 0.7478, 0.25, 0.4676]], "relaxed_in": "r²SCAN", "starting_structure": "a calculated one from the Open Quantum Materials Database"}, "ground_state": {"method": "r²SCAN", "program": "dft", "energy_above_hull_meV_per_atom": 61, "band_gap_eV": 0.7, "magnetic_order": "antiferromagnetic"}, "notes_on_the_results": {"notes": ["With 2% less and more volume (steps of 0.02 in ln V), and the shape and atoms relaxed, in the same magnetic order, the pressure changes by +1.43 and −1.31 GPa, which is a bulk modulus of 68.5 GPa. Each 1% of volume changes a by 0.59%, b by 0.23% and c by 0.17%, and the angles too.", "The r²SCAN gap changes by +9 meV when squeezed and by −22 meV when stretched. Those make no single slope, as the bottom of the conduction bands moves to another k-point when stretched. The squeezed side alone gives a dE/d ln V of −0.43 eV and the stretched side −1.09, and neither counts as a result.", "The least direct gap changes by +8 meV when squeezed and by −13 meV when stretched, so its dE/d ln V is −0.52 eV and its dE/dP is 7.6 meV per GPa. The two sides differ, so that slope is rough.", "The integral of the spin density's size, which is 0.58 μB per atom, changes by −0.59% when squeezed and by +0.61% when stretched, so d ln m/d ln V is 0.30.", "A slope of under 1 eV in the volume is within the method's error, so even its sign is unsure.", "The remaining notes are on the crystal's structure and ground state.", "Without a U, the gap in r²SCAN of a compound with moments on an open d shell can be several times too narrow."]}, "run_times": {"this_property": ["r²SCAN relaxation in a fixed cell, 9 runs (24 atoms, 100 k-points, spin-polarised): from 41 s (2 steps) to 89 s (5 steps) on 16 vCPUs (AMD EPYC), summing to 10 min.", "r²SCAN single point with band energies, 3 runs (24 atoms, 100 k-points, spin-polarised): from 30 s (bands at 30 k-points) to 55 s (bands at 31 k-points) on 16 vCPUs, summing to 2.0 min.", "Together these used 3.2 vCPU-hours."]}}